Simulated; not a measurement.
{"material": "amorphous Si₇₄C₁₅N₁₁ at 2.215 g/cm³", "family": "covalent amorphous films", "design": {"base": "Si", "second": "N", "second_percent": 11, "third": "C", "third_percent": 15, "fourth": null, "fourth_percent": 0, "packing": 89}, "nominal_atomic_percent": {"C": 15.0, "N": 11.0, "Si": 74.0}, "method": "One cell of this glass, which learned potentials quenched from the melt and DFT then relaxed. One cell's values scatter about the glass's. Springs hindered gas molecules from forming while it was hot, and where there is Si they also hinder any O from bonding to C or H. The density is an input. So fast a quench leaves far more dangling bonds than a real film has, and the composition may really crystallise or unmix. VASP then calculated the cells in r²SCAN+rVV10 at one k-point, without spin. A cell counts as relaxed if no force is over 0.15 eV/Å. A learned potential proposes how the ions follow a strain or a field, and directions in which it slides are pinned. That can leave one cell's modulus a fifth too high. The moduli are Voigt's averages, an upper bound. Neighbours are counted within 0.4 Å of the sum of their covalent radii but not across four-membered rings, and their means are over the atoms other than hydrogen. The mean bond length averages each kind of bond's median, and leaves out bonds to hydrogen. The formation energy is from the elements' crystals and molecules, whose runs had their own cutoff and k-meshes, with no correction. The electrons' responses are plain r²SCAN's. The spectrum is of independent electrons on a finer mesh, with the empty bands raised by HSE06's shift. The index is at 633 nm, from ε∞ in a finite field, with that spectrum's dispersion. A defect's absorption can pull a cell's index below √ε∞.", "check_against_measurements": {"summary": "Against measurements on deposited films, at their measured densities, this method's mean error, and its root-mean-square error in a change, were: Young's modulus 15% high and 31% (9 cases, and 4 with no value); index 31% high and 76% (10 cases, and 7 with no value); dielectric constant κ 4% low and 23% (13 cases, and 1 with no value). Over amorphous materials of all sorts, they were 1% high and 2% for 50 bond lengths, and 1% high and 13% for 53 coordination numbers. The index did no better than predicting no change. No formation energy or thermal conductivity was compared.", "properties": {"Young's modulus": {"bar": "missed, with an error in a change of 31%, against a bar of 22% and 143% for predicting no change", "least_change_taken_as_resolved": "37%"}, "dielectric constant κ": {"bar": "missed, with an error in a change of 23%, against a bar of 15% and 40% for predicting no change", "least_change_taken_as_resolved": "27%"}, "mean bond length": {"bar": "missed, with an error in a change of 2.7% among films, against a bar of 2% and 22% for predicting no change", "least_change_taken_as_resolved": "4%"}, "mean coordination number": {"bar": "missed, with an error in a change of 13% (15% among films), against a bar of 10% and 69% for predicting no change", "least_change_taken_as_resolved": "17%"}}, "failed": {"refractive index": "an error in a change of 76%, against a bar of 3.5% and 18% for predicting no change"}}, "atoms_in_the_cell": {"C": 15, "N": 12, "Si": 75}, "density_g_per_cm3": 2.215, "youngs_modulus_gpa": 120.703, "mean_coordination": 3.765, "mean_bond_length_angstrom": 2.155, "formation_energy_ev_per_atom": 0.101, "pressure_gpa": -7.552, "bulk_modulus_gpa": 58.236, "shear_modulus_gpa": 52.272, "failures": [], "structure_from_the_learned_potential": {"cubic_cell_side_angstrom": 12.254, "positions_angstrom": {"C": [[1.634, 1.277, 9.77], [10.406, 8.76, 9.344], [3.731, 3.109, 5.399], [10.079, 1.973, 8.444], [5.216, 0.583, 6.427], [3.549, 10.897, 10.92], [7.883, 0.411, 11.938], [10.78, 0.781, 11.142], [3.953, 0.137, 3.503], [11.892, 11.529, 8.771], [8.866, 11.457, 9.188], [4.983, 3.249, 7.806], [2.107, 0.661, 5.98], [6.697, 0.044, 3.764], [1.391, 8.869, 9.657]], "N": [[8.207, 0.388, 6.389], [2.534, 11.277, 8.332], [0.867, 11.261, 11.587], [7.067, 1.326, 8.81], [1.01, 10.046, 6.687], [4.497, 0.942, 9.492], [6.781, 2.71, 5.199], [10.304, 10.629, 6.644], [8.477, 2.895, 10.637], [9.297, 10.192, 11.822], [5.951, 5.284, 5.939], [2.158, 8.917, 0.505]], "Si": [[5.265, 11.033, 4.017], [9.512, 11.81, 5.513], [10.331, 10.55, 8.44], [4.57, 2.368, 0.84], [0.14, 0.098, 10.37], [5.176, 7.627, 8.646], [5.489, 3.622, 6.043], [5.246, 4.061, 9.509], [1.085, 10.333, 8.424], [9.29, 11.787, 11.054], [7.531, 5.15, 0.456], [3.13, 5.057, 10.108], [5.189, 4.712, 0.961], [11.116, 1.006, 0.753], [7.679, 7.59, 12.194], [4.302, 5.402, 3.013], [6.809, 0.96, 5.432], [5.536, 7.887, 11.078], [2.281, 11.571, 2.864], [10.148, 2.414, 10.314], [6.681, 6.31, 7.161], [1.568, 1.72, 7.748], [2.235, 2.1, 0.753], [2.511, 7.02, 2.92], [5.456, 0.604, 2.329], [2.703, 7.266, 8.904], [8.563, 5.484, 8.478], [7.64, 4.451, 10.406], [10.238, 7.203, 8.207], [4.852, 10.937, 6.297], [1.914, 7.136, 0.572], [1.688, 2.956, 10.816], [8.36, 11.637, 3.137], [3.948, 6.236, 11.921], [7.263, 1.646, 10.607], [8.949, 8.906, 10.628], [6.334, 5.632, 4.244], [1.424, 5.912, 4.8], [6.41, 7.949, 4.048], [5.261, 10.323, 11.048], [8.15, 9.841, 0.976], [10.231, 7.755, 5.917], [8.524, 0.752, 8.113], [7.328, 10.258, 9.419], [2.714, 4.018, 4.074], [10.022, 3.716, 7.62], [5.018, 2.07, 10.796], [11.797, 3.974, 11.459], [2.061, 9.941, 11.308], [8.793, 1.039, 1.317], [12.176, 6.392, 11.672], [6.264, 9.457, 7.514], [11.317, 3.245, 1.496], [11.325, 5.655, 5.287], [8.792, 3.437, 1.891], [2.883, 9.251, 2.127], [10.075, 3.576, 5.273], [7.684, 8.186, 5.985], [7.904, 3.735, 4.191], [11.095, 1.265, 5.318], [3.105, 12.215, 9.707], [2.442, 11.171, 6.589], [1.161, 2.712, 2.786], [3.759, 1.206, 5.267], [11.837, 5.384, 7.621], [1.08, 12.239, 0.824], [5.315, 9.263, 2.51], [1.948, 5.746, 7.193], [6.521, 11.507, 0.445], [12.022, 7.994, 10.02], [5.432, 1.436, 8.129], [11.583, 1.021, 7.676], [0.968, 0.739, 4.415], [11.712, 9.878, 5.769], [3.124, 3.516, 7.189]]}}, "structure_relaxed_by_dft": {"cubic_cell_side_angstrom": 12.254, "positions_angstrom": {"C": [[1.637, 1.288, 9.784], [10.41, 8.756, 9.335], [3.734, 3.093, 5.398], [10.082, 1.987, 8.447], [5.221, 0.576, 6.437], [3.537, 10.902, 10.931], [7.873, 0.408, 11.951], [10.779, 0.81, 11.154], [3.948, 0.135, 3.499], [11.888, 11.548, 8.765], [8.863, 11.465, 9.192], [4.997, 3.254, 7.802], [2.109, 0.65, 5.993], [6.696, 0.029, 3.758], [1.393, 8.887, 9.671]], "N": [[8.218, 0.371, 6.395], [2.524, 11.306, 8.352], [0.845, 11.265, 11.581], [7.064, 1.317, 8.825], [1.018, 10.062, 6.697], [4.493, 0.974, 9.505], [6.78, 2.695, 5.19], [10.316, 10.617, 6.63], [8.459, 2.905, 10.648], [9.31, 10.198, 11.825], [5.943, 5.286, 5.902], [2.115, 8.915, 0.505]], "Si": [[5.251, 11.031, 4.052], [9.509, 11.799, 5.498], [10.333, 10.561, 8.452], [4.581, 2.372, 0.837], [0.128, 0.12, 10.373], [5.211, 7.61, 8.643], [5.486, 3.617, 6.026], [5.262, 4.098, 9.497], [1.08, 10.35, 8.449], [9.293, 11.798, 11.059], [7.525, 5.168, 0.458], [3.143, 5.088, 10.09], [5.18, 4.728, 0.952], [11.118, 1.019, 0.779], [7.689, 7.611, 12.215], [4.261, 5.398, 3.002], [6.813, 0.942, 5.439], [5.553, 7.919, 11.076], [2.283, 11.603, 2.838], [10.139, 2.427, 10.324], [6.703, 6.294, 7.127], [1.585, 1.701, 7.777], [2.235, 2.092, 0.748], [2.465, 6.994, 2.917], [5.449, 0.595, 2.323], [2.714, 7.277, 8.89], [8.576, 5.479, 8.439], [7.635, 4.464, 10.396], [10.275, 7.193, 8.197], [4.872, 10.928, 6.314], [1.929, 7.121, 0.543], [1.694, 2.98, 10.818], [8.36, 11.59, 3.108], [3.971, 6.274, 11.906], [7.254, 1.638, 10.623], [8.947, 8.908, 10.63], [6.315, 5.591, 4.194], [1.408, 5.896, 4.802], [6.467, 7.898, 3.96], [5.272, 10.336, 11.047], [8.188, 9.871, 1.0], [10.22, 7.774, 5.889], [8.522, 0.753, 8.121], [7.325, 10.252, 9.433], [2.714, 4.003, 4.077], [10.035, 3.715, 7.604], [5.018, 2.119, 10.794], [11.795, 3.994, 11.446], [2.051, 9.957, 11.319], [8.805, 0.995, 1.324], [12.176, 6.377, 11.652], [6.295, 9.455, 7.508], [11.327, 3.262, 1.49], [11.319, 5.64, 5.295], [8.791, 3.406, 1.857], [2.798, 9.255, 2.125], [10.062, 3.563, 5.254], [7.69, 8.185, 5.951], [7.893, 3.693, 4.155], [11.093, 1.262, 5.328], [3.109, 12.233, 9.738], [2.471, 11.175, 6.62], [1.162, 2.713, 2.781], [3.767, 1.196, 5.271], [11.852, 5.376, 7.636], [1.07, 12.249, 0.809], [5.187, 9.21, 2.647], [1.959, 5.75, 7.181], [6.492, 11.488, 0.46], [12.039, 7.995, 10.03], [5.437, 1.436, 8.126], [11.587, 1.047, 7.676], [0.965, 0.725, 4.43], [11.732, 9.831, 5.829], [3.14, 3.491, 7.195]]}}, "run_times": ["melt and quenches on learned NEPs in LAMMPS, and an anneal on PET-MAD-S 1.6, 6 runs (97 to 102 atoms): 2,534 to 4,554 s each on 4 vCPUs (AMD EPYC, Intel Xeon).", "r²SCAN+rVV10 relaxation in VASP, 6 runs (97 to 102 atoms): 414 to 986 s each on 16 vCPUs (AMD EPYC, Intel Xeon).", "r²SCAN response to a field in VASP, 3 runs (97 to 102 atoms): 2,167 to 5,513 s each on 16 vCPUs (AMD EPYC).", "r²SCAN+rVV10 force constants in VASP, 3 runs (97 to 102 atoms): 904 to 1,134 s each on 16 vCPUs (AMD EPYC).", "r²SCAN+rVV10 elastic constants in VASP, 6 runs (97 to 102 atoms): 1,352 to 2,357 s each on 16 vCPUs (AMD EPYC).", "HSE06 levels in VASP, 4 runs (97 to 102 atoms): 128 to 180 s each on 16 vCPUs (AMD EPYC).", "r²SCAN optical spectrum in VASP, 4 runs (97 to 102 atoms): 692 to 898 s each on 16 vCPUs (AMD EPYC).", "r²SCAN response to a field in VASP, with no result: 141 s on 16 vCPUs (AMD EPYC).", "a step, with no result: 14,035 s on 16 vCPUs (AMD EPYC)."]}